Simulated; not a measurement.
{"formula": "In12Sn3Bi", "space_group": "P4/mmm", "property": "relaxed structure and formation energy", "method": {"name": "r²SCAN", "program": "dft", "known_error": "On alloys and other crystals with few anions or none in our tests, it missed measured formation enthalpies by 0.05 eV per atom and volumes by 1.5% on average. Its competing phases and elements may have used any of our builds. Put on one zero, their energies agreed within 0.13 meV per atom in nine of ten, but about one magnetic run in fifty ended in another state."}, "notes": ["The hull is built from a list of measured and predicted phases of these elements, in the same method. Most of those were relaxed by a learned potential and then loosely by DFT, which in a few left the potential's cell as it was.", "Without spin–orbit coupling, which lowers free atoms of Tl, Pb, Bi and Po, the cohesive energy is too high.", "The states at the Fermi level are averaged over about 0.1 eV.", "A label such as In1 counts that element's sites, in the structure's order.", "The formation energy is relative to tetragonal In, grey Sn and rhombohedral Bi.", "r²SCAN puts grey tin, the reference for Sn, about 0.1 eV per atom too far below white tin, the metal (against the real difference in Mehl et al., arXiv:2010.07168). So a metal's formation energy can be about 0.1 eV too high for each Sn atom, as our fit to measured intermetallics also finds, with a wide scatter. That changes its energy above the hull only where elemental Sn is a competing phase."], "caution": "Some of these results are doubtful; see the notes after them.", "structure": {"cell": {"a": 4.465, "c": 21.815}, "sites": [["In", "1a", 0, 0, 0], ["In", "1b", 0, 0, 0.5], ["In", "2g", 0, 0, 0.2381], ["In", "4i", 0, 0.5, 0.1221], ["In", "4i", 0, 0.5, 0.37], ["Sn", "1c", 0.5, 0.5, 0], ["Sn", "2h", 0.5, 0.5, 0.2545], ["Bi", "1d", 0.5, 0.5, 0.5]], "relaxed_in": "r²SCAN", "before_relaxation": {"source": "a calculated one from the Alexandria database", "space_group": "P4/mmm", "cell": {"a": 5.091, "c": 17.035}, "sites": [["In", "1a", 0, 0, 0], ["In", "1b", 0, 0, 0.5], ["In", "2g", 0, 0, 0.2483], ["In", "4i", 0, 0.5, 0.1237], ["In", "4i", 0, 0.5, 0.3701], ["Sn", "1c", 0.5, 0.5, 0], ["Sn", "2h", 0.5, 0.5, 0.245], ["Bi", "1d", 0.5, 0.5, 0.5]]}}, "values": {"formation_energy_eV_per_atom": 0.056, "energy_above_hull_meV_per_atom": 80, "cohesive_energy_eV_per_atom": 2.5, "band_gap_eV": 0.0, "states_at_fermi_level_per_eV_per_atom": 0.45, "unenhanced_sommerfeld_coefficient_mJ_per_K2_per_mol_of_atoms": 1.06, "density_g_per_cm3": 7.42, "volume_Å3_per_atom": 27.18, "magnetic_order": "none", "formation_energy_with_spin_orbit_eV_per_atom": 0.057, "band_gap_with_spin_orbit_eV": 0.0, "states_at_fermi_level_with_spin_orbit_per_eV_per_atom": 0.46, "dimensions_of_bonding": 3, "is_polar": false, "nearest_neighbours_Å": {"In–Bi": 3.16, "In–In": 3.16, "In–Sn": 3.16}, "neighbours": {"In1 and In3": "4 Sn at 3.16 to 3.18 Å and 8 In at 3.37 to 3.64 Å [cuboctahedron]", "In2": "4 Bi at 3.16 Å and 8 In at 3.61 Å [distorted cuboctahedron]", "In4": "8 In (4 at 3.16, 2 at 3.37 and 2 at 3.48 Å) and 4 Sn (2 at 3.48 and 2 at 3.65 Å) [cuboctahedron]", "In5": "8 In (4 at 3.16, 2 at 3.61 and 2 at 3.64 Å), 2 Sn at 3.37 Å and 2 Bi at 3.61 Å [distorted cuboctahedron]", "Sn1": "12 In (4 at 3.16 and 8 at 3.48 Å) [cuboctahedron]", "Sn2": "12 In (4 at 3.18, 4 at 3.37 and 4 at 3.65 Å) [cuboctahedron]", "Bi": "12 In (4 at 3.16 and 8 at 3.61 Å) [distorted cuboctahedron]"}, "lowest_mixture_of_other_formulas": [{"formula": "In", "space_group": "Cmce", "share_of_atoms": 0.688, "formation_energy_eV_per_atom": -0.019, "lies_below_the_elements_reference": true, "structure_is_by_analogy": true}, {"formula": "Sn", "share_of_atoms": 0.188}, {"formula": "InBi", "space_group": "F-43m", "share_of_atoms": 0.125, "formation_energy_eV_per_atom": -0.087, "structure_is_from": "the Materials Project"}], "energy_above_that_mixture_meV_per_atom": 80}, "notes_on_the_results": {"notes": ["DFT reaches this structure both by itself and after a learned potential has taken the relaxation's first steps. No distortion of lower symmetry was looked for, except any that an order of spins or orbitals brings, so the crystal may be unstable against one.", "The values with spin–orbit coupling rest on a further run, with no atom moved. All the others leave it out. The coupling's change in the states at the Fermi level is only rough, above all near a band's edge, since its tetrahedra aren't corrected for the bands' curvature.", "The crystal's relaxation moved far from the starting structure.", "The InBi in the mixture lies 63 meV per atom below a measured form, which is in space group P4/nmm (COD 9008957).", "Another structure of this formula, one from Alexandria in space group P4/mmm too, with much the same sites, lies 11 meV per atom above the crystal.", "No moments survive from a start with parallel spins."]}, "run_times": {"relaxation_and_ground_state": ["The learned potential PET-MAD, first guess at the structure, which DFT may not use (16 atoms): 17 s on 4 vCPUs (AMD EPYC).", "r²SCAN single point, 4 runs (16 atoms): from 15 s (72 k-points, light settings) to 23 s (32 k-points, spin-polarised) on 4 vCPUs, summing to 82 s.", "r²SCAN relaxation, 3 runs (16 atoms): from 32 s (98 k-points, 11 steps) to 83 s (512 k-points, 12 steps) on 16 vCPUs, summing to 2.5 min.", "r²SCAN relaxation, 2 runs (16 atoms, 32 k-points): 19 s (4 steps) and 26 s (7 steps) on 4 vCPUs.", "r²SCAN single point with band energies (16 atoms, 98 k-points, bands at 75 k-points): 15 s on 16 vCPUs (AMD EPYC).", "r²SCAN single point with density of states (16 atoms, 50 k-points, 400-point k-mesh for the density of states): 12 s on 16 vCPUs (AMD EPYC).", "r²SCAN+SOC single point with density of states (16 atoms, 50 k-points, 400-point k-mesh for the density of states): 24 s on 16 vCPUs (AMD EPYC).", "Together these used 63 vCPU-minutes."]}}